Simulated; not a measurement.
{"fragment": "Al(CH3)2", "formula": "AlC2H6", "covered_by": "I*, 6 in the cell, or 5.2 a nm²", "face": "Al₃Sc(111)", "about": "Part of a network of reactions for the thermal atomic layer deposition of Al3Sc on itself. The slab was cut from the crystal at rev-vdW-DF2's lattice (a = 4.094 Å), and is 7.3 Å thick, with its lowest 50% of atoms held and Al and Sc outermost. In rev-vdW-DF2 it had the lowest surface energy of 9 endings of 5 low-index faces that aren't polar, each in its smallest cell, at chemical potentials midway between those of the film's equilibria with its two neighbouring solids. In rev-vdW-DF2's tests of this slab with Cl, CO and an adatom, a finer k-mesh than the energies' moved an energy of adsorption by up to 0.03 eV (2.3%), a wider cell (where the site was the same) by 0.04 eV (2.8%), and more held layers by 0.11 eV (7.6%), where the percentages are of those energies' mean size.", "method": "Plane-wave PAW DFT in our DFT code. rev-vdW-DF2 made the structures and vibrations, from starts that learned potentials proposed, and r²SCAN+rVV10, optB88-vdW and RPBE are single points on those structures. optB88-vdW is close kin to rev-vdW-DF2, so their agreement shows little. RPBE has no dispersion, so it binds large fragments too weakly, to the slab and to each other. A star marks what is adsorbed. Energies are electronic, with no zero-point energy unless they say so. PET-MAD ran with D3 dispersion. The slab is Al48Sc16, with its lowest 32 atoms held, in a cell of 1.16 nm² by 27.5 Å, with a dipole correction. Its k-mesh is 2×2 shifted for structures and 3×3 shifted for energies, which are extrapolated from a Gaussian smearing of 0.2 eV. Each energy had a search for lower electronic states. rev-vdW-DF2's also tested for a magnet, and the other methods have spin only where it found one. In a bond or a structure the slab's atoms are marked (s) and the layer's (l), and z is from the slab's highest atom under the layer alone. Atoms count as bonded within 1.22 times the sum of their covalent radii plus 0.1 Å, and hollows of different stacking aren't told apart. Wavenumbers are with the slab held still, so by the reduced mass the stretch of a bond to one of its atoms is too low, by up to about half where that atom is much the lighter. The layer is held still too, so the stretch of a heavy atom's bond to one of its light atoms can be several times too low. The layer's copies are spectators, and whatever the equation names is added to them. Every structure has that same count, which stay whole on the slab but are arranged anew, and its energy is taken against the layer alone, as its own search arranged it, which needn't be the lowest way. What is added can squeeze the spectators into the rest of a small cell, which can cost more than on a wide face at this coverage. Only a metal atom that is added, bare or in a complex, may bond to spectators, and not if one of its ligands is their like. Any other bond to one counts as another species, and so as another step. Whether such a layer would form, or last at a process's temperature, isn't tested here.", "the_layer_alone_in_rev-vdW-DF2": {"copies_by_their_bonds": {"I to 2 Al and 1 Sc": 4, "I to 1 Al and 1 Sc": 2}}, "known_errors": ["Against 9 binding energies of H, O and small molecules on Ru, Rh and Ir, derived from measurements, the mean absolute error was 0.33 eV (29% of the mean size) in rev-vdW-DF2, 0.49 (43%) in r²SCAN+rVV10, 0.33 (29%) in optB88-vdW and 0.29 (25%) in RPBE. In rev-vdW-DF2, all of them were too strong. RPBE's error is mostly that of NH₃ and two alkanes, which it binds too weakly or not at all. In rev-vdW-DF2, 7 differences between them of over 0.2 eV (0.61 on average) were 25% off, and 100% had the right sign. So rev-vdW-DF2 missed our pass mark (0.2 eV and 25%, with differences under 50% off and 85% right in sign). Trends between faces are barely tested. No measured case had a halogen, a precursor or a large ligand, or was on Mo or a compound.", "In all 26 whole reactions that were checked against tabulated enthalpies (of metal halides, carbonyls and RuO₄), all four methods put the way from the gaseous precursor to the film too far uphill, by a mean 1.6 to 1.9 eV a molecule (47% to 57% of the mean size). Their spread doesn't show this error, and how it's shared among the steps is unknown.", "That check is of clean faces. Among spectators only two values were checked, water's binding among O on Ru and CO's barrier to burning among O on Rh (with 0.44 of a layer, against the measured 0.5), and the mean absolute error was 0.18 eV (20% of the mean size) in rev-vdW-DF2, 0.33 (37%) in r²SCAN+rVV10, 0.18 (21%) in optB88-vdW and 0.27 (30%) in RPBE. These are too few for a pass.", "A lower arrangement may exist. A fragment that is no step's reactant has seldom had such a start.", "Of 161 random states and tops on covered faces, a search twice as long from another seed found one lower by over 0.1 eV for 29 (18%), by 1.12 eV at most, and only a higher one for 25. It found one for 1 of the 2 that had none.", "In 14 random cases with no spin in the narrower cells, VASP's r²SCAN+rVV10 gave the saddles' heights over their two ends within 0.008 eV of this program's on average (1.0% of their mean size), and 0.04 eV at worst."], "search": "The learned potential PET-MAD relaxed 64 starts, and then 32 changes to the lowest. Some were set aside, as a spectator rose out of contact with the slab (2 starts); it broke up (1 start). Another learned potential relaxed the lowest again. DFT relaxed 5 of the proposed structures.", "reaction": "Al(solid) + 2 CH4(g) → Al(CH3)2* + H2(g)", "its_energy_eV": {"covered": {"rev-vdW-DF2": 0.63, "r²SCAN+rVV10": 0.67, "optB88-vdW": 0.47, "RPBE": 1.62, "range": "1.15 eV, 136% of their mean size (0.20 eV without RPBE)", "signs": "agree"}, "clean": {"rev-vdW-DF2": 0.29, "r²SCAN+rVV10": 0.33, "optB88-vdW": 0.14, "RPBE": 0.91}}, "rise_from_the_clean_face_eV": {"rev-vdW-DF2": 0.34, "r²SCAN+rVV10": 0.34, "optB88-vdW": 0.33, "RPBE": 0.7, "range": "0.37 eV, 87% of their mean size (0.01 eV without RPBE)", "signs": "agree"}, "in_rev-vdW-DF2": {"bonded": "Al to 1 Al and 1 Sc; C to 1 Sc; H to 1 Sc; Al to a spectator's I", "bonded_on_the_clean_face": "Al to 2 Al and 1 Sc; C to 1 Sc", "bonds_to_the_slab_Å": {"Al1–Al(s)": [2.66], "Al1–Sc(s)": [2.96], "C2–Sc(s)": [2.69], "H4–Sc(s)": [2.28]}, "own_bonds_Å": {"Al1–C2": 2.0, "C2–H3": 1.1, "C2–H4": 1.11, "C2–H5": 1.1, "Al1–C6": 1.97, "C6–H7": 1.1, "C6–H8": 1.1, "C6–H9": 1.1}, "bader_charge_e": 0.18, "bader_charges_e": {"Al1": 1.67, "C2": -0.78, "H3": 0.02, "H4": -0.05, "H5": 0.02, "C6": -0.7, "H7": -0.0, "H8": -0.0, "H9": 0.0}, "work_function_eV": {"the_layer_alone": 4.58, "with_it": 4.49}, "wavenumbers_cm-1": "100 118 137 143 157 178 215 215 261 540 584 592 640 653 704 1161 1214 1329 1388 1395 1399 2808 2922 2928 2982 2994 3028", "to_the_nearest_spectators_Å": ["Al1–I(l) 2.87", "H5–I(l) 3.27", "H3–I(l) 3.38"], "structure_Å": "Al1 0.00 0.00 2.25; C2 -1.16 -1.61 2.55; H3 -1.99 -1.21 3.16; H4 -1.62 -2.34 1.86; H5 -0.53 -2.23 3.21; C6 -0.04 1.09 3.89; H7 0.08 0.41 4.75; H8 -1.00 1.61 4.00; H9 0.77 1.84 3.94; Sc(s) -1.15 -1.33 -0.13; Al(s) 0.27 1.16 -0.12; I(l) 2.80 -0.61 2.51; I(l) 1.64 -4.48 2.26; I(l) -5.24 -1.77 2.39"}, "run_times": ["a search for a fragment's layers with the learned potential PET-MAD (76 atoms): 1,589 s on 16 vCPUs (AMD EPYC).", "anneals by molecular dynamics, and relaxations with a learned potential, and not DFT (70 atoms): 92 s on one shared H100.", "relaxations with a learned potential, and not DFT, 2 runs (70 to 79 atoms): 1 s each on one shared H100.", "rev-vdW-DF2 relaxation of a slab in our DFT code, 10 runs (70 to 79 atoms): 42 to 511 s each on 16 vCPUs (AMD EPYC, Intel Xeon).", "rev-vdW-DF2 single point on a slab in our DFT code, with a search for lower electronic states, 5 runs (70 to 79 atoms): 15 to 338 s each on 16 vCPUs (AMD EPYC, Intel Xeon).", "a search for a fragment's poses with the learned potential PET-MAD (73 atoms): 582 s on 16 vCPUs (AMD EPYC).", "a search for a fragment's poses among spectators with the learned potential PET-MAD (79 atoms): 324 s on 16 vCPUs (AMD EPYC).", "r²SCAN+rVV10 single point on a slab in our DFT code, with a search for lower electronic states, 2 runs (70 to 79 atoms): 92 to 118 s each on 16 vCPUs (AMD EPYC).", "optB88-vdW single point on a slab in our DFT code, with a search for lower electronic states, 2 runs (70 to 79 atoms): 34 to 63 s each on 16 vCPUs (AMD EPYC, Intel Xeon).", "RPBE single point on a slab in our DFT code, with a search for lower electronic states, 2 runs (70 to 79 atoms): 30 s each on 16 vCPUs (AMD EPYC, Intel Xeon).", "rev-vdW-DF2 force constants of an adsorbate by finite differences in our DFT code, 2 runs (79 atoms): 328 to 778 s each on 16 vCPUs (AMD EPYC, Intel Xeon)."]}